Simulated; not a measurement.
{"formula": "TiGe2O6", "space_group": "C2/c", "property": "phonon spectrum", "method": {"name": "harmonic phonons by finite displacements in r²SCAN", "program": "The DFT code for the forces and phonopy 4.13 for the interpolation, with our own scripts for the force constants and sums", "known_error": "In our tests of r²SCAN on insulators without moments, the highest optical frequency at Γ, without any longitudinal shift, was typically 1.3% from the measured one (91 crystals) and the entropy at 298 K 1.2% (62), with nine in ten within about 6 and 4%, but one soft polar mode was 30% too low."}, "notes": ["The force constants are from frozen waves at 6 distinct wavevectors, on a superlattice that is at least 11 Å across.", "The LO–TO splitting is from Born charges and ε∞ found by perturbation theory with r²SCAN.", "The optical frequencies at Γ are without the shift of the longitudinal modes.", "The sums over the modes are given whether or not the crystal survives to each temperature, and leave out anharmonicity and thermal expansion.", "An instability between the calculated wavevectors could be missed, as could a weak one to a uniform strain.", "The Debye temperature is that of a Debye spectrum with the same mean frequency, and can lie far from the usual one, which rests on the sound waves.", "The dispersion's lines are in the reciprocal axes of the conventional cell, and run from Γ up to the wave that doubles the primitive cell. A point with * is interpolated, which is least sure for the lowest branches, and can make a real mode imaginary. At ζ = 0 the longitudinal modes have their shift for that direction.", "Wavevectors q are in the reciprocal axes of the conventional cell.", "The remaining notes are on the crystal's structure and ground state.", "In a wide-gap oxide of Ti, V, Nb, Ta, Mo or W, the gap in r²SCAN is typically 0 to 15% below the measured edge of absorption, by our tests."], "caution": "The crystal's structure or ground state is in some doubt; see the notes after the results.", "values": {"has_imaginary_modes": false, "highest_frequency_cm-1": 995, "optical_frequencies_at_gamma_cm-1": [63, 75, 95, 133, 155, 165, 170, 173, 193, 193, 203, 203, 204, 216, 242, 243, 257, 262, 264, 294, 312, 315, 324, 341, 361, 391, 416, 422, 428, 430, 440, 490, 494, 516, 524, 536, 549, 550, 555, 672, 690, 744, 763, 788, 839, 860, 883, 886, 921, 976, 981], "highest_longitudinal_frequency_at_gamma_cm-1": 995, "frequencies_at_zone_boundary_cm-1": {"q = (1, 0, 0)": [25, 33, 88, 89, 101, 104, 135, 149, 153, 168, 194, 195, 202, 204, 239, 239, 243, 246, 249, 262, 276, 295, 296, 306, 315, 320, 341, 353, 357, 389, 427, 430, 436, 464, 466, 483, 488, 541, 546, 554, 565, 583, 688, 709, 743, 784, 825, 858, 878, 886, 896, 978, 980, 987], "q = (1/2, 1/2, 1/2)": [28, 77, 77, 103, 108, 140, 143, 154, 182, 186, 196, 200, 208, 210, 211, 218, 226, 236, 238, 244, 262, 285, 287, 300, 308, 331, 341, 354, 383, 405, 424, 443, 450, 453, 496, 508, 510, 524, 534, 550, 556, 563, 682, 694, 755, 768, 801, 804, 882, 887, 958, 965, 972, 983], "q = (1/2, 1/2, 0)": [57, 58, 74, 81, 92, 120, 130, 141, 151, 163, 174, 175, 191, 218, 221, 223, 231, 243, 256, 264, 275, 278, 298, 301, 321, 328, 335, 350, 374, 402, 432, 434, 438, 460, 475, 494, 504, 529, 546, 559, 559, 567, 686, 738, 745, 768, 787, 857, 883, 885, 915, 958, 982, 984], "q = (1, 0, 1/2)": [66, 66, 113, 113, 138, 138, 152, 152, 176, 176, 196, 196, 206, 206, 210, 210, 231, 231, 262, 262, 282, 282, 308, 308, 316, 316, 346, 346, 381, 381, 441, 441, 449, 449, 482, 482, 512, 512, 537, 537, 569, 569, 697, 697, 768, 768, 805, 805, 888, 888, 971, 971, 974, 974], "q = (0, 0, 1/2)": [86, 86, 104, 104, 115, 115, 140, 140, 156, 156, 188, 188, 201, 201, 216, 216, 232, 232, 238, 238, 278, 278, 290, 290, 315, 315, 356, 356, 404, 404, 435, 435, 446, 446, 510, 510, 520, 520, 550, 550, 551, 551, 689, 689, 754, 754, 799, 799, 881, 881, 957, 957, 975, 975]}, "dispersion_cm-1": {"(ζ, 0, 0)": {"ζ = 0": [0, 0, 0, 63, 76, 95, 133, 155, 165, 173, 182, 193, 193, 203, 204, 216, 241, 242, 243, 257, 262, 264, 294, 312, 315, 324, 341, 367, 391, 416, 422, 428, 435, 440, 490, 516, 524, 529, 537, 549, 550, 555, 690, 744, 763, 787, 788, 860, 880, 886, 921, 922, 976, 981], "ζ = 1/2*": [49, 51, 62, 68, 93, 100, 135, 140, 141, 170, 171, 199, 200, 216, 219, 232, 236, 247, 251, 260, 260, 285, 290, 306, 321, 328, 329, 368, 368, 406, 421, 430, 447, 451, 481, 495, 502, 538, 545, 549, 561, 564, 686, 732, 745, 784, 810, 863, 879, 885, 900, 959, 976, 985], "ζ = 1": [25, 33, 88, 89, 101, 104, 135, 149, 153, 168, 194, 195, 202, 204, 239, 239, 243, 246, 249, 262, 276, 295, 296, 306, 315, 320, 341, 353, 357, 389, 427, 430, 436, 464, 466, 483, 488, 541, 546, 554, 565, 583, 688, 709, 743, 784, 825, 858, 878, 886, 896, 978, 980, 987]}, "(0, ζ, 0)": {"ζ = 0": [0, 0, 0, 63, 75, 95, 133, 155, 165, 170, 175, 193, 193, 203, 204, 209, 216, 242, 245, 257, 263, 264, 294, 312, 324, 341, 342, 361, 394, 416, 428, 430, 434, 440, 490, 494, 524, 536, 549, 550, 554, 611, 672, 690, 744, 763, 788, 839, 883, 886, 921, 968, 981, 995], "ζ = 1/2*": [23, 69, 73, 87, 94, 110, 138, 143, 162, 170, 176, 183, 195, 203, 213, 222, 226, 246, 256, 262, 264, 275, 302, 312, 314, 333, 339, 352, 376, 401, 423, 430, 443, 454, 475, 486, 507, 539, 549, 551, 559, 600, 687, 689, 744, 783, 789, 859, 885, 885, 898, 971, 980, 992], "ζ = 1": [25, 33, 88, 89, 101, 104, 135, 149, 153, 168, 194, 195, 202, 204, 239, 239, 243, 246, 249, 262, 276, 295, 296, 306, 315, 320, 341, 353, 357, 389, 427, 430, 436, 464, 466, 483, 488, 541, 546, 554, 565, 583, 688, 709, 743, 784, 825, 858, 878, 886, 896, 978, 980, 987]}, "(0, 0, ζ)": {"ζ = 0": [0, 0, 0, 63, 76, 95, 133, 155, 165, 171, 173, 193, 193, 203, 203, 208, 216, 242, 243, 262, 264, 265, 294, 312, 315, 324, 341, 391, 400, 416, 422, 428, 440, 481, 490, 516, 523, 524, 549, 550, 553, 555, 690, 696, 744, 763, 788, 841, 860, 886, 921, 962, 976, 981], "ζ = 1/4*": [48, 58, 79, 84, 117, 121, 132, 141, 150, 168, 171, 194, 194, 204, 216, 218, 222, 224, 235, 251, 268, 274, 291, 306, 319, 328, 336, 380, 403, 403, 426, 431, 445, 471, 498, 516, 517, 522, 542, 546, 557, 559, 689, 693, 747, 761, 790, 819, 866, 903, 920, 968, 974, 979], "ζ = 1/2": [86, 86, 104, 104, 115, 115, 140, 140, 156, 156, 188, 188, 201, 201, 216, 216, 232, 232, 238, 238, 278, 278, 290, 290, 315, 315, 356, 356, 404, 404, 435, 435, 446, 446, 510, 510, 520, 520, 550, 550, 551, 551, 689, 689, 754, 754, 799, 799, 881, 881, 957, 957, 975, 975]}}, "density_of_states": {"bin_width_cm-1": 50, "percent_of_modes": [1, 6, 7, 9, 11, 8, 7, 5, 6, 5, 7, 5, 0, 3, 2, 4, 2, 4, 2, 6]}, "mean_frequency_cm-1": 422, "mean_frequency_by_element_cm-1": {"Ti": 332, "Ge": 298, "O": 478}, "debye_temperature_of_the_mean_frequency_K": 809, "widest_gap_cm-1": 61, "branch_groups": [{"branches": 42, "range_cm-1": [0, 611], "kinetic_energy_percent": {"O": 60, "Ge": 26, "Ti": 14}}, {"branches": 12, "range_cm-1": [672, 995], "kinetic_energy_percent": {"O": 90}}], "zero_point_energy_meV_per_atom": 78.4, "vibrational_free_energy_meV_per_atom": {"50 K": 78, "100 K": 77, "200 K": 69, "298 K": 54, "600 K": -26, "1000 K": -185}, "vibrational_entropy_J_per_K_mol_atoms": {"50 K": 1.2, "100 K": 4.4, "200 K": 11.5, "298 K": 17.8, "600 K": 32.0, "1000 K": 43.8}, "isochoric_heat_capacity_J_per_K_mol_atoms": {"50 K": 2.6, "100 K": 7.0, "200 K": 13.7, "298 K": 17.6, "600 K": 22.4, "1000 K": 23.9}, "isochoric_specific_heat_at_298_K_J_per_g_K": 0.548, "mean_on_site_force_constant_N_per_m": {"Ti": 393, "Ge": 584, "O": 288}, "rms_displacement_along_one_axis_at_298_K_Å": {"Ti": 0.072, "Ge": 0.079, "O": 0.107}, "rms_displacement_along_one_axis_at_0_K_Å": {"Ti": 0.039, "Ge": 0.037, "O": 0.06}, "rms_displacement_by_axis_at_298_K_Å": {"Ti": {"a": 0.07, "b": 0.071, "c": 0.077}, "Ge": {"a": 0.072, "b": 0.091, "c": 0.072}, "O": {"a": 0.099, "b": 0.123, "c": 0.101}}}, "structure": {"cell": {"a": 9.969, "b": 8.89, "c": 5.554, "beta": 109.84}, "sites": [["Ti", "4e", 0, 0.1019, 0.25], ["Ge", "8f", 0.2049, 0.4139, 0.2572], ["O", "8f", 0.1075, 0.0681, 0.6251], ["O", "8f", 0.1346, 0.5232, 0.4444], ["O", "8f", 0.1418, 0.23, 0.2448]], "relaxed_in": "r²SCAN", "starting_structure": "a calculated one from the Materials Project"}, "ground_state": {"method": "r²SCAN", "program": "dft", "energy_above_hull_meV_per_atom": 51, "magnetic_order": "none"}, "notes_on_the_results": {"notes": ["The zone's boundary is listed only where a wave doubles the cell. The softest mode there has 53% of its kinetic energy on O and 47% on Ge. O moves furthest.", "The remaining notes are on the crystal's structure and ground state.", "The crystal's relaxation moved far from the starting structure."]}, "run_times": {"this_property": ["r²SCAN single point, 29 runs (18 atoms, 4×4×4 k-mesh): 15 to 33 s each on 4 vCPUs (AMD EPYC), summing to 12 min.", "r²SCAN single point, 96 runs (36 atoms, 32 k-points): 12 to 33 s each on 16 vCPUs (AMD EPYC), summing to 32 min.", "r²SCAN DFPT permittivity and Born charges with their ground state (18 atoms, 36 k-points, further k-points of its own for the field's response): 47 s on 4 vCPUs (Intel Xeon 6975P-C).", "phonopy, phonon spectrum and thermal properties from given force constants (18 atoms): 6 s on 4 vCPUs (AMD EPYC).", "phonopy, phonon density of states from given force constants (18 atoms): 3 s on 4 vCPUs (AMD EPYC).", "phonopy, phonon dispersion from given force constants (18 atoms): 2 s on 4 vCPUs (AMD EPYC).", "Together these used 9.5 vCPU-hours."]}}